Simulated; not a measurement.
{"formula": "Rb3(B12H12)Br", "space_group": "R-3m", "property": "Seebeck coefficient against doping and temperature", "of": {"carriers": "holes"}, "method": {"name": "Boltzmann equation at a constant relaxation time, on r²SCAN's bands with spin–orbit coupling", "program": "The DFT code and BoltzTraP2 26.3.1", "known_error": "In our only tests with gaps over 1 eV in r²SCAN, on three oxides and TiCoSb, whose gaps reach 2.2 eV, it fell short of all 14 measured coefficients, typically by a third."}, "notes": ["BoltzTraP2 interpolated the bands from 76 k-points that symmetry leaves distinct, and misses further points near the edges by about 1 meV.", "Each mass is that of one parabolic band with as many holes and the same conductivity or Seebeck coefficient.", "The values without an axis are for grains of all orientations side by side.", "While one sign of carrier conducts, the coefficient depends on how the relaxation time changes with energy, and not on its length. The second set of values has scattering in proportion to the density of states, which in doped crystals missed measurements by more, nearly always falling short, and sometimes had the wrong sign.", "The highest power factor is sought among the dopings of 10¹⁷ to 10²¹ per cm³ that give the coefficient the carriers' own sign, and leave the Fermi level within 0.5 eV of the gap.", "Doping only moves the Fermi level in the static crystal's bands, which is crude at 10²¹ per cm³. Phonon drag and polarons are left out, and whether the crystal can be so doped or so heated isn't calculated.", "The remaining notes are on the crystal's structure and ground state.", "The gap in r²SCAN is typically 20 to 30% too narrow, by our tests."], "values": {"net_doping_per_cm3": [1e+18, 1e+19, 1e+20, 1e+21], "seebeck_coefficient_microvolt_per_K": {"300 K": [711, 513, 316, 124], "600 K": [766, 568, 369, 170], "900 K": [789, 591, 392, 191]}, "seebeck_coefficient_with_scattering_by_density_of_states_microvolt_per_K": {"300 K": [660, 462, 267, 93], "600 K": [741, 543, 345, 152], "900 K": [777, 578, 380, 182]}, "seebeck_coefficient_by_axis_microvolt_per_K": {"a": {"300 K": [706, 507, 310, 118], "600 K": [763, 564, 366, 167], "900 K": [788, 589, 391, 190]}, "c": {"300 K": [733, 535, 337, 143], "600 K": [777, 579, 380, 178], "900 K": [793, 594, 396, 193]}}, "conductivity_over_relaxation_time_1e18_per_ohm_m_s": {"300 K": [0.0067, 0.067, 0.66, 5.3], "600 K": [0.0041, 0.041, 0.4, 3.5], "900 K": [0.0029, 0.029, 0.29, 2.6]}, "conductivity_over_relaxation_time_by_axis_1e18_per_ohm_m_s": {"a": {"300 K": [0.008, 0.08, 0.78, 6.2], "600 K": [0.0047, 0.047, 0.46, 4.0], "900 K": [0.0033, 0.033, 0.33, 2.9]}, "c": {"300 K": [0.0041, 0.041, 0.41, 3.7], "600 K": [0.0029, 0.029, 0.29, 2.6], "900 K": [0.0021, 0.021, 0.21, 1.9]}}, "fermi_level_below_the_valence_band_top_eV": {"300 K": [-0.16, -0.1, -0.04, 0.03], "600 K": [-0.38, -0.26, -0.14, -0.01], "900 K": [-0.61, -0.43, -0.25, -0.06]}, "conductivity_mass_in_electron_masses": {"300 K": [4.2, 4.2, 4.3, 5.3], "600 K": [6.9, 6.9, 7.0, 8.0], "900 K": [9.6, 9.7, 9.8, 11]}, "seebeck_mass_in_electron_masses": {"300 K": [5.4, 5.4, 5.3, 4.7], "600 K": [4.1, 4.1, 4.1, 3.7], "900 K": [3.3, 3.3, 3.3, 3.0]}, "highest_power_factor_over_relaxation_time_1e10_W_per_m_K2_s": {"300 K": 9.7, "600 K": 10, "900 K": 9.5}, "doping_at_that_power_factor_per_cm3": {"300 K": 5e+20, "600 K": 7e+20, "900 K": 9e+20}, "seebeck_coefficient_at_that_power_factor_microvolt_per_K": {"300 K": 186, "600 K": 197, "900 K": 201}, "gap_of_these_bands_eV": 5.33}, "structure": {"cell": {"a": 10.175, "c": 11.386}, "sites": [["Rb", "9d", 0.5, 0, 0.5], ["B", "18h", 0.058, 0.942, 0.3822], ["B", "18h", 0.0941, 0.9059, 0.528], ["H", "18h", 0.0991, 0.9009, 0.2988], ["H", "18h", 0.1608, 0.8392, 0.5493], ["Br", "3a", 0, 0, 0]], "relaxed_in": "r²SCAN", "starting_structure": "a calculated one from the Materials Project"}, "ground_state": {"method": "r²SCAN", "program": "dft", "energy_above_hull_meV_per_atom": 0, "magnetic_order": "none"}, "notes_on_the_results": {"notes": ["The bands have a gap of 5.33 eV, against a gap of 5.44 eV without spin–orbit coupling.", "Within 0.3 eV of their top, the valence bands have maxima at the zone-boundary point k = (0.5, 0, 0.5) (3 valleys) and at Γ (one valley, 0.10 eV lower). Here k is in the reciprocal axes of the conventional cell. Valleys with a barrier of under 15 meV between them count as one."]}, "run_times": {"this_property": ["r²SCAN+SOC single point with band energies, 3 runs (28 atoms, 32 k-points): from 8 s (bands at 22 k-points) to 23 s (bands at 63 k-points) on 16 vCPUs, summing to 41 s.", "BoltzTraP2, band interpolation and Boltzmann transport (28 atoms, 16 bands, 76 irreducible k-points): 4 s on 4 vCPUs (Intel Xeon).", "BoltzTraP2, band interpolation and search for valleys (28 atoms, 16 bands, 76 irreducible k-points): 2 s on 4 vCPUs (Intel Xeon).", "Together these used 11 vCPU-minutes."]}}